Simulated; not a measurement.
{"formula": "KGaPu2Cl8", "space_group": "P2/m", "property": "effective masses", "method": {"name": "r²SCAN+rVV10 without spin–orbit coupling or phonons, as the bare bands' conductivity masses, averaged over each edge's carriers at 300 K", "program": "The DFT code and BoltzTraP2 26.3.1"}, "notes": ["A carrier's mass is the harmonic mean over directions.", "The distance to the next band is the least at one k-point, among the states within 0.1 eV of the edge.", "A density-of-states mass is that of one band with both spins which would hold as many carriers.", "The moments are held in their order, which a real crystal may have lost at 300 K. Another order, even of nearly the same energy, can halve or double a heavy mass.", "Values are capped at 50 mₑ. A heavier mass is only rough, and the interpolation's noise can make it far too light.", "In reality an actinide's 5f bands are much changed by spin–orbit coupling and by correlation, which are left out, so the figures for any edge that is made of them are only a rough guide.", "Coordinates of k are in the reciprocal axes of the conventional cell.", "The remaining notes are on the crystal's structure and ground state.", "A partly filled 5f shell has several states in r²SCAN, and a calculation can end in one that is up to 0.1 eV per atom above the lowest, with another gap and another ranking of the magnetic orders.", "r²SCAN puts the filled 5f levels of plutonium too high and the empty ones too low, so the real gap may be much wider than r²SCAN's, as it was by 1.5 to 2 eV in our tests of three dioxides. Spin–orbit coupling, which is left out, splits the 5f bands of plutonium, and may change the band gap markedly.", "r²SCAN+rVV10 can choose the wrong magnetic order, or give one to a crystal that really has none."], "caution": "Some of these results are doubtful; see the notes after them.", "structure": {"cell": {"a": 7.153, "b": 9.522, "c": 4.734, "beta": 91.02}, "sites": [["K", "1a", 0, 0, 0], ["Ga", "1b", 0, 0.5, 0], ["Pu", "2l", 0.5, 0.2512, 0.5], ["Cl", "2m", 0.2769, 0, 0.5075], ["Cl", "2n", 0.2732, 0.5, 0.5063], ["Cl", "4o", 0.2737, 0.2529, 0.0017]], "relaxed_in": "r²SCAN+rVV10", "starting_structure": "a calculated one from the Alexandria database"}, "values": {"electron_mass_mₑ": 15, "electron_masses_by_direction_mₑ": {"normal to the ab plane": 9.6, "along b": 12, "along a": "over 50"}, "electron_density_of_states_mass_mₑ": 7.5, "effective_density_of_conduction_states_at_300_K_per_cm3": 5.2e+20, "conduction_bottom_at": "zone-boundary point k = (0.5, 0, −0.5)", "distance_to_the_next_conduction_band_of_its_spin_eV": 0.0, "distance_to_the_conduction_bottom_of_the_other_spin_eV": 1.62, "hole_mass_mₑ": 8.6, "hole_masses_by_direction_mₑ": {"along b": 5.7, "at 19° from c": 7.4, "at 19° from the normal to the bc plane": 25}, "hole_density_of_states_mass_mₑ": 4.8, "effective_density_of_valence_states_at_300_K_per_cm3": 2.6e+20, "valence_top_at": "zone-boundary point k = (0.5, 0, 0)", "distance_to_the_next_valence_band_of_its_spin_eV": 0.01, "distance_to_the_valence_top_of_the_other_spin_eV": 0.78}, "ground_state": {"method": "r²SCAN+rVV10", "program": "dft", "energy_above_hull_meV_per_atom": 80, "magnetic_order": "ferromagnetic", "kind_of_order_is_decided_in_this_method": false}, "notes_on_the_results": {"notes": ["Electrons, whose edge lies at the zone-boundary point k = (0.5, 0, −0.5): 9.55 mₑ normal to the ab plane, 11.7 along b and 130 along a, with a harmonic mean of 15.1. Their density-of-states mass, that of one band with both spins which would hold as many carriers as all their valleys do, is 7.52 mₑ. At the edge's own wavevector, the next band of its spin lies 0.08 eV higher. Among the states within 0.1 eV of the edge, that vertical distance falls to zero. The other spin's edge lies about 1.62 eV higher.", "HSE06 puts the valence top at zone-boundary point k = (0.5, 0.5, 0), so the holes' masses may differ from these.", "The gap of these bands, 0.78 eV, is well under HSE06's, 2.82, so their edges may be other states than the real ones, or have other shapes.", "The remaining notes are on the crystal's structure and ground state.", "The crystal's relaxation moved far from the starting structure.", "The ground state's moments on plutonium are the spins alone, without the orbital moments that spin–orbit coupling brings. The real moments on plutonium, and their order, may be quite different, or they may vanish.", "The magnetic order is undecided, since the lowest states are too close to rank with confidence.", "The gap depends on the order: in r²SCAN+rVV10 and on the same k-points, another state, with opposed spins and no net moment, has a gap that is 0.13 eV wider.", "The magnetic order is in doubt, since the runs that ranked the orders may have filled the orbitals differently."], "on_the_method": {"known_error": "We have no test on magnets or on bands as narrow as its electrons' and holes', whose masses depend strongly on the functional, and whose real carriers often hop as small polarons."}}, "run_times": {"this_property": ["r²SCAN+rVV10 single point with band energies, 7 runs (12 atoms, 128 k-points, spin-polarised): from 93 s (bands at 58 k-points) to 4.4 min (bands at 320 k-points) on 16 vCPUs (Intel Xeon), summing to 17 min.", "BoltzTraP2, band interpolation and Boltzmann transport (12 atoms, 8 bands, 386 irreducible k-points): 8 s on 4 vCPUs (AMD EPYC).", "Together these used 4.6 vCPU-hours."]}}